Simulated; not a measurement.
{"formula": "Na4VS4", "space_group": "I-42m", "property": "refractive index and optical absorption", "method": {"name": "r²SCAN+rVV10 by independent particles, moved to HSE06's gap, without excitons, local fields, phonons or spin–orbit coupling", "program": "dft", "known_error": "We have no test on magnets, and in our tests on 54 other crystals with direct gaps over 1.2 eV, it missed the refractive index measured below the gap by 3% on average."}, "notes": ["HSE06 can open a false gap in a magnetic chalcogenide, pnictide or intermetallic compound of V, Cr, Fe, Co or Ni that is really a metal, or make a real gap far too wide: in one of our tests three times the measured one.", "The onsets share the error of HSE06's gap. In our tests on 44 magnetic insulators of 3d metals, HSE06 missed the measured gap, mostly an edge of absorption, by 0.7 eV on average, and was usually too wide.", "The remaining notes are on the crystal's structure and ground state.", "Without a U, the gap in r²SCAN+rVV10 of a compound with moments on an open d shell can be several times too narrow.", "r²SCAN+rVV10 can choose the wrong magnetic order, or give one to a crystal that really has none."], "caution": "Some of these results are doubtful; see the notes after them.", "structure": {"cell": {"a": 6.564, "c": 10.728}, "sites": [["Na", "4c", 0, 0.5, 0], ["Na", "4e", 0, 0, 0.3093], ["V", "2a", 0, 0, 0], ["S", "8i", 0.1983, 0.1983, 0.1178]], "relaxed_in": "r²SCAN+rVV10", "starting_structure": "a calculated one from the Alexandria database"}, "values": {"refractive_index_at_long_wavelengths": 1.92, "electronic_permittivity": 3.7, "refractive_index_at_589_nm": 2.04, "refractive_index_at_589_nm_by_polarisation": {"across c": 2.03, "along c": 2.08}, "birefringence_at_long_wavelengths": 0.026, "birefringence_at_589_nm": 0.057, "abbe_number": null, "onset_of_direct_absorption_at_1_per_μm_eV": 2.85, "onset_above_band_gap_eV": 0.83, "onset_of_direct_absorption_at_10_per_μm_eV": 2.95, "direct_absorption_at_589_nm_per_μm": 0, "efficiency_of_an_ideal_solar_cell_0.5_μm_thick_by_direct_absorption_percent": 5.4}, "ground_state": {"method": "r²SCAN+rVV10", "program": "dft", "energy_above_hull_meV_per_atom": 88, "magnetic_order": "antiferromagnetic", "kind_of_order_is_decided_in_this_method": false}, "notes_on_the_results": {"notes": ["Every transition is moved up by 1.63 eV, which makes the least direct gap 2.13 eV, as in HSE06. The band gap in HSE06 is 2.03 eV, and without phonons nothing is absorbed between the two.", "The transition across r²SCAN+rVV10's least direct gap is forbidden or nearly so: its Kane energy 2|p|²/m is under 0.01 eV. No transition at that point up to 3.0 eV higher has a mean Kane energy of 1 eV.", "Direct absorption that is under 1 per μm, but can still matter in a thick piece, begins at the least direct gap of 2.13 eV.", "The polarisations' onsets lie close together: their spread, from where one reaches 1 per μm to where all do, is 0.03 eV.", "Up to 9 eV, the mean ε₂, smoothed by 0.1 eV, has 5 peaks, of which the lowest in energy and the most prominent are 1.3 at 3.0 eV, 2.5 at 3.8 eV, 4.0 at 5.6 eV and 4.7 at 6.6 eV.", "The mean index rises by 0.1087 from 656 to 486 nm, for an Abbe number of 9.6, which doesn't count, since the crystal absorbs at or near those wavelengths.", "Sunlight (AM1.5G) offers 14.0 mA/cm² above the band gap of 2.03 eV, of which a film 500 nm thick on a mirror, with no reflection at its front, absorbs 3.5 by direct transitions. With only the radiative loss of a perfect absorber with that gap, a film's efficiency would be 5.4%. That is as uncertain as the absorption near the edge.", "The shift exceeds the gap that it corrects, so the strength of the absorption near the edge is uncertain. Where that absorption is strong, the index is uncertain too, even at long wavelengths. In a magnet one shift for all transitions is crude, and those within an ion's own shell, which colour many such crystals, are missing.", "The order of its spins splits polarisations that the given structure makes alike, so the spread of the onsets is unsure, and the birefringence may owe something to that order.", "The remaining notes are on the crystal's structure and ground state.", "The magnetic order is undecided, since the lowest states are too close to rank with confidence.", "The gap depends on the order: in r²SCAN+rVV10 and on the same k-points, another state, with a net moment of 1.0 μB per formula unit, has no gap."]}, "run_times": {"this_property": ["HSE06 single point with band energies (18 atoms, 3×3×3 k-mesh, bands at 7 k-points, spin-polarised): 66 s on 16 vCPUs (Intel Xeon).", "r²SCAN+rVV10 single point with independent-particle optics (18 atoms, 216 k-points, 167 bands, k·p interpolation between the k-points, spin-polarised): 1.9 min on 16 vCPUs (Intel Xeon).", "r²SCAN+rVV10 single point with independent-particle optics (18 atoms, 216 k-points, 1 k-point for the optics, 33 empty bands, spin-polarised): 49 s on 16 vCPUs (AMD EPYC).", "Together these used 61 vCPU-minutes."]}}